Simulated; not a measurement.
{"formula": "LiZnBr3", "space_group": "P2_1/m", "property": "one free layer's structure and bands, and the energy to peel it off the crystal", "method": {"name": "r²SCAN+rVV10, with HSE06 for the gap that is marked so", "program": "dft", "known_error": "In our tests its exfoliation energies lay within the wide scatter of measurements for three crystals and 35% under the one measurement for a fourth, the gaps of 11 monolayers were on average a fifth narrower than tunnelling spectra give on a substrate (which itself narrows them), and the ionisation energies of three dichalcogenides were within 0.15 eV of the usual values on a substrate, so that with the narrow gaps their affinities came out 0.4 to 0.6 eV too large, while wide-gap BN's ionisation energy was 1.5 eV too small. Those tests were all without HSE06."}, "notes": ["X lies along the layer's a, and Y along its b.", "The layer's values leave out spin–orbit coupling.", "The shortest contact between the crystal's layers is Br–Br.", "The layer was relaxed with about 14 Å of vacuum between its images, keeping its symmetry, and wasn't tested for distortions or unstable vibrations. Its cell is converged to about 0.3% by its stress, with any steps made between relaxations in fixed cells.", "The space group and the ground state are the bulk crystal's, as are the sizes of the errors in the later notes, though their warnings about the method hold for the layer too.", "The remaining notes are on the crystal's structure and ground state.", "The gap of a halide in r²SCAN+rVV10 is typically 25 to 35% too narrow, by our tests."], "caution": "Some of these results are doubtful; see the notes after them.", "structure": {"free_layer": {"layer_group_in_its_standard_setting": "p2_1/m11", "cell": {"a": 3.864, "b": 7.531, "gamma": 90.0}, "columns": ["element", "x", "y", "height_Å"], "atoms": [["Li", 0.25, 0.8504, -1.221], ["Li", 0.75, 0.1496, 1.221], ["Zn", 0.75, 0.3681, -2.805], ["Zn", 0.25, 0.6319, 2.805], ["Br", 0.25, 0.3564, -4.269], ["Br", 0.75, 0.6266, -1.44], ["Br", 0.75, 0.1042, -1.411], ["Br", 0.25, 0.8958, 1.411], ["Br", 0.25, 0.3734, 1.44], ["Br", 0.75, 0.6436, 4.269]], "relaxed_in": "r²SCAN+rVV10"}, "bulk_crystal": {"cell": {"a": 7.492, "b": 3.859, "c": 9.375, "beta": 100.45}, "sites": [["Li", "2e", 0.1792, 0.25, 0.1355], ["Zn", "2e", 0.301, 0.25, 0.6964], ["Br", "2e", 0.0708, 0.25, 0.8475], ["Br", "2e", 0.5911, 0.25, 0.8482], ["Br", "2e", 0.7449, 0.25, 0.4639]], "relaxed_in": "r²SCAN+rVV10", "starting_structure": "a calculated one from the Alexandria database"}}, "values": {"exfoliation_energy_meV_per_Å2": 14.0, "exfoliation_energy_meV_per_atom": 40, "exfoliation_energy_from_a_better_stacking_meV_per_Å2": 17.3, "layer_band_gap_eV": 4.39, "layer_gap_is_direct": false, "layer_least_direct_gap_eV": 4.51, "layer_valence_top_at": "Y", "layer_conduction_bottom_at": "Γ", "layer_band_gap_hse06_eV": 5.07, "layer_ionisation_energy_eV": 7.28, "layer_electron_affinity_eV": 2.89, "layer_magnetic_order": "none", "layer_thickness_between_outermost_nuclei_Å": 8.54, "layer_strain_when_freed_percent": {"least": 0.1, "greatest": 0.5}, "layer_spacing_in_the_crystal_Å": 9.22, "shortest_contact_between_layers_Å": 3.96}, "ground_state": {"method": "r²SCAN+rVV10", "program": "dft", "energy_above_hull_meV_per_atom": 29, "magnetic_order": "none"}, "notes_on_the_results": {"notes": ["By an estimate from runs of rigid layers, the crystal would gain 3.3 meV/Å² by sliding its layers to another stacking.", "Where the edges lie is less sure than the gap, since other valleys may come close.", "In HSE06, by the DFT code, at the same positions and without spin–orbit coupling, the layer's gap is 5.07 eV, indirect by 0.11 eV. The crystal's gap in HSE06 is 4.74 eV."]}, "run_times": {"this_property": ["r²SCAN+rVV10 single point, 50 runs (10 atoms): from 6 s to 30 s (both of those: 54 k-points) on 4 vCPUs, summing to 11 min.", "r²SCAN+rVV10 relaxation in a fixed cell, 4 runs (10 atoms, 18 k-points, cell with vacuum): from 5 s (4 steps) to 16 s (5 steps) on 16 vCPUs, summing to 44 s.", "r²SCAN+rVV10 single point with band energies, 2 runs (10 atoms, 18 k-points, cell with vacuum): 7 s (bands at 61 k-points) and 12 s (bands at 30 k-points) on 16 vCPUs (AMD EPYC).", "r²SCAN+rVV10 single point with band energies (10 atoms, 18 k-points, bands at 10 k-points, cell with vacuum): 32 s on 4 vCPUs (Intel Xeon).", "HSE06 single point with band energies (10 atoms, 15 k-points, bands at 3 k-points, cell with vacuum): 9 s on 32 vCPUs (AMD EPYC).", "HSE06 single point with band energies (10 atoms, 30 k-points, bands at 3 k-points): 8 s on 16 vCPUs (AMD EPYC).", "Together these used 69 vCPU-minutes."]}}